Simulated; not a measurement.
{"formula": "BaSr3O4", "space_group": "Cmmm", "property": "band gap", "method": {"name": "HSE06, without phonons or spin–orbit coupling, but for the values that name the coupling", "program": "dft", "known_error": "In our tests on four oxides of alkali or alkaline-earth metals to which it gave over 4 eV, HSE06 was 1.0 to 1.7 eV narrower than the measured band gap."}, "notes": ["Coordinates of k are in the reciprocal axes of the conventional cell.", "In hindsight, the tests on four oxides probably overstate HSE06's error by about a fifth, since for Li₂O and CaO they set its indirect gap against a measured one that is probably direct. With its direct gaps for those two, HSE06 is about 0.8 to 1.35 eV too narrow."], "caution": "The crystal's structure or ground state is in some doubt; see the notes after the results.", "values": {"band_gap_eV": 4.16, "gap_type": "direct", "valence_top_at": "zone-boundary point k = (0, 1, 0.5)", "conduction_bottom_at": "zone-boundary point k = (0, 1, 0.5)", "least_direct_gap_eV": 4.16, "band_gap_with_spin_orbit_eV": 4.11}, "structure": {"cell": {"a": 7.45, "b": 10.522, "c": 3.715}, "sites": [["Ba", "2a", 0, 0, 0], ["Sr", "2b", 0.5, 0, 0], ["Sr", "4f", 0.25, 0.25, 0.5], ["O", "4h", 0.261, 0, 0.5], ["O", "4i", 0, 0.255, 0]], "relaxed_in": "r²SCAN", "starting_structure": "a calculated one from the Alexandria database"}, "ground_state": {"method": "r²SCAN", "program": "dft", "energy_above_hull_meV_per_atom": 26, "band_gap_eV": 3.17, "magnetic_order": "none"}, "notes_on_the_results": {"notes": ["The gap with spin–orbit coupling is HSE06's, less the 0.05 eV that the coupling takes from the gap in r²SCAN on this structure.", "The remaining notes are on the crystal's structure and ground state.", "Learned potentials relaxed some other structures of this formula and put them higher, and DFT didn't calculate them, so one may still be lower."]}, "run_times": {"this_property": ["HSE06 single point with band energies (8 atoms, 45 k-points, bands at 3 k-points): 12 s on 16 vCPUs (AMD EPYC).", "r²SCAN+SOC single point with band energies (8 atoms, 54 k-points, with a search for the band edges): 28 s on 16 vCPUs (AMD EPYC).", "Together these used 11 vCPU-minutes.", "Of these, the runs added for a study of the band edges with spin–orbit coupling used 7.5 vCPU-minutes."]}}